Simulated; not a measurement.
{"formula": "Ac2TcO6", "space_group": "P2_1/c", "property": "band gap", "method": {"name": "HSE06, without phonons or spin–orbit coupling", "program": "dft", "known_error": "In our one test on a magnet of a 4d or 5d metal HSE06's gap was about 2 eV wider than the measured one, and in 44 magnetic insulators of 3d metals it missed by 0.7 eV on average."}, "notes": ["The least direct gap is taken within one spin.", "Spin–orbit coupling, which is left out, may change this gap.", "An atomic sphere holds only a third to three quarters of a 4d or 5d ion's spin.", "Coordinates of k are in the reciprocal axes of the conventional cell.", "The remaining notes are on the crystal's structure and ground state.", "r²SCAN can choose the wrong magnetic order, or give one to a crystal that really has none."], "caution": "Some of these results are doubtful; see the notes after them.", "values": {"band_gap_eV": 1.3, "gap_type": "indirect", "valence_top_at": "zone-boundary point k = (0.5, 0, 0)", "conduction_bottom_at": "Γ", "least_direct_gap_eV": 1.39, "least_direct_gap_at": "zone-boundary point k = (0.5, 0, 0)", "band_gap_with_spin_orbit_eV": null, "sizes_of_the_largest_moments_within_atomic_spheres_μB": {"Tc": 0.52}}, "structure": {"cell": {"a": 5.626, "b": 6.472, "c": 9.233, "beta": 121.74}, "sites": [["Ac", "4e", 0.2818, 0.0921, 0.7492], ["Tc", "2a", 0, 0, 0], ["O", "4e", 0.1169, 0.0459, 0.2346], ["O", "4e", 0.1885, 0.7455, 0.0601], ["O", "4e", 0.3378, 0.1422, 0.0455]], "relaxed_in": "r²SCAN", "starting_structure": "a calculated one from the Alexandria database"}, "ground_state": {"method": "r²SCAN", "program": "dft", "energy_above_hull_meV_per_atom": 39, "band_gap_eV": 0.09, "band_gap_with_spin_orbit_eV": 0.08, "magnetic_order": "ferromagnetic", "kind_of_order_is_decided_in_this_method": false}, "notes_on_the_results": {"notes": ["Both edges belong to the majority spin.", "HSE06 can hold up moments and open a false gap in a compound of a 4d or 5d metal that is really a metal, as many ruthenates and molybdates are.", "HSE06 with spin–orbit coupling isn't set up here for magnets. The change that the coupling makes in r²SCAN would leave a gap of 1.30 eV, but what it does to this partly filled shell there needn't hold in HSE06.", "The remaining notes are on the crystal's structure and ground state.", "The magnetic order is undecided, since the lowest states are too close to rank with confidence.", "The gap depends on the order: in r²SCAN and on the same k-points, another state, with opposed spins and no net moment, has a gap of 0.27 eV."]}, "run_times": {"this_property": ["HSE06 single point with band energies, 2 runs (18 atoms, 30 k-points, spin-polarised): 42 s (bands at 7 k-points) and 85 s (bands at 5 k-points) on 32 vCPUs."]}}